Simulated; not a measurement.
{"formula": "ZrTi2N3", "space_group": "Immm", "property": "relaxed structure and formation energy", "method": {"name": "r²SCAN", "program": "dft", "known_error": "On compounds other than oxides and halides in our tests, it missed measured formation enthalpies by 0.06 eV per atom and volumes by 1.6% on average. Its competing phases and elements may have used one too. Put on one zero, their energies agreed within 0.13 meV per atom in nine of ten, but about one magnetic run in fifty ended in another state."}, "notes": ["A learned potential took the relaxation's first steps, and DFT finished it. No distortion of lower symmetry was looked for, except any that an order of spins or orbitals brings, so the crystal may be unstable against one.", "The hull is built from a list of measured and predicted phases of these elements, in the same method. Most of those were relaxed by a learned potential and then loosely by DFT, which in a few left the potential's cell as it was.", "In our tests the cohesive energies of 22 transition metals missed by 0.4 eV per atom on average, and a compound carries its elements' errors in proportion.", "The states at the Fermi level are averaged over about 0.1 eV.", "A label such as N1 counts that element's sites, in the structure's order.", "The formation energy is relative to ω-Zr (lower in r²SCAN than its usual form), ω-Ti (lower in r²SCAN than its usual form) and N₂ molecules.", "Our list of phases has no other structure of this formula, so none was compared."], "values": {"formation_energy_eV_per_atom": -1.885, "energy_above_hull_meV_per_atom": 61, "cohesive_energy_eV_per_atom": 6.79, "band_gap_eV": 0.0, "states_at_fermi_level_per_eV_per_atom": 0.4, "unenhanced_sommerfeld_coefficient_mJ_per_K2_per_mol_of_atoms": 0.95, "density_g_per_cm3": 6.08, "volume_Å3_per_atom": 10.42, "magnetic_order": "none", "dimensions_of_bonding": 3, "is_polar": false, "nearest_neighbours_Å": {"Ti–N": 2.1, "Zr–N": 2.19}, "neighbours": {"Zr": "6 N (2 at 2.19 and 4 at 2.24 Å), 10 Ti (2 at 3.05 and 8 at 3.11 Å) and 2 Zr at 3.08 Å [ZrN₆ octahedron]", "Ti": "6 N (2 at 2.10, 2 at 2.19 and 2 at 2.21 Å), 5 Zr (1 at 3.05 and 4 at 3.11 Å) and 7 Ti (4 at 3.06, 2 at 3.08 and 1 at 3.16 Å) [TiN₆ octahedron]", "N1": "2 Zr at 2.19 Å and 4 Ti at 2.21 Å", "N2": "4 Ti (2 at 2.10 and 2 at 2.19 Å) and 2 Zr at 2.24 Å"}, "lowest_mixture_of_other_formulas": [{"formula": "TiN", "space_group": "Fm-3m", "share_of_atoms": 0.667, "formation_energy_eV_per_atom": -1.943, "structure_is_from": "the Materials Project"}, {"formula": "ZrN", "space_group": "P6_3/mmc", "share_of_atoms": 0.333, "formation_energy_eV_per_atom": -1.953, "structure_is_from": "our own calculations"}], "energy_above_that_mixture_meV_per_atom": 61}, "structure": {"cell": {"a": 3.082, "b": 4.38, "c": 9.262}, "sites": [["Zr", "2a", 0, 0, 0], ["Ti", "4i", 0, 0, 0.3296], ["N", "2d", 0.5, 0, 0.5], ["N", "4j", 0.5, 0, 0.1748]], "relaxed_in": "r²SCAN", "before_relaxation": {"source": "a calculated one from the Alexandria database", "space_group": "Immm", "cell": {"a": 3.106, "b": 4.391, "c": 9.328}, "sites": [["Zr", "2a", 0, 0, 0], ["Ti", "4i", 0, 0, 0.3293], ["N", "2d", 0.5, 0, 0.5], ["N", "4j", 0.5, 0, 0.1755]]}}, "notes_on_the_results": {"notes": ["Through its 6 N, Zr shares edges with 2 Zr and 10 Ti, and corners with 2 Zr (Zr–N–Zr 180°) and 4 Ti. Through its 6 N, Ti shares edges with 5 Zr and 7 Ti, and corners with 2 Zr and 4 Ti (Ti–N–Ti 178 to 180°).", "The ZrN in the mixture lies 16 meV per atom below a measured form, which is in space group Fm-3m (COD 1538058).", "No lower state came from starting with parallel or opposed spins."]}, "run_times": {"relaxation_and_ground_state": ["The learned potential PET-MAD, first guess at the structure, which DFT may not use (6 atoms): 10 s on 4 vCPUs (Intel Xeon).", "r²SCAN single point, 10 runs: from 3 s (6 atoms, 480 k-points, light settings) to 22 s (6 atoms, 1,536 k-points) on 4 vCPUs, summing to 98 s.", "r²SCAN single point, 3 runs (12 atoms, spin-polarised, light settings): from 6 s (240 k-points) to 13 s (256 k-points) on 16 vCPUs (AMD EPYC), summing to 28 s.", "r²SCAN relaxation, 2 runs (6 atoms): 11 s (576 k-points, 5 steps) and 27 s (1,536 k-points, 6 steps) on 4 vCPUs (Intel Xeon).", "r²SCAN single point with band energies (6 atoms, 648 k-points, bands at 512 k-points): 8 s on 4 vCPUs (AMD EPYC).", "Together these used 18 vCPU-minutes."]}}